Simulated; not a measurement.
{"formula": "LaMg5P4", "space_group": "P-3m1", "property": "electric field gradients and quadrupole couplings", "method": {"name": "r²SCAN", "program": "dft", "known_error": "In our tests on 74 crystals, 83 quadrupole couplings of various elements lay typically 10% from the measured ones, and within 25% four times in five, though small ones can be far off."}, "notes": ["The gradients are for atoms at rest. Vzz is the tensor's principal value of largest size. A coupling is the size of eQVzz/h, for the isotope's tabulated quadrupole moment Q (Stone, IAEA, INDC(NDS)-0833, 2021). A site's number counts its element's sites in the structure's order."], "caution": "Some of these results are doubtful; see the notes after them.", "values": {"sites": {"La": {"Vzz_1e21_V_per_m2": -1.62, "asymmetry": 0.0, "Vzz_axis": "along c", "isotope": "139La", "quadrupole_coupling_size_MHz": 8.07, "highest_NQR_line_MHz": 1.73}, "Mg1": {"Vzz_1e21_V_per_m2": 0.1, "asymmetry": 0.0, "isotope": "25Mg", "quadrupole_coupling_size_MHz": 0.467, "highest_NQR_line_MHz": 0.14}, "Mg2": {"Vzz_1e21_V_per_m2": 0.01}, "Mg3": {"Vzz_1e21_V_per_m2": 0.58, "asymmetry": 0.0, "isotope": "25Mg", "quadrupole_coupling_size_MHz": 2.8, "highest_NQR_line_MHz": 0.841}, "P1": {"Vzz_1e21_V_per_m2": 0.01}, "P2": {"Vzz_1e21_V_per_m2": 0.18, "asymmetry": 0.0}}}, "structure": {"cell": {"a": 4.202, "c": 13.661}, "sites": [["La", "1a", 0, 0, 0], ["Mg", "1b", 0, 0, 0.5], ["Mg", "2d", "1/3", "2/3", 0.1939], ["Mg", "2d", "1/3", "2/3", 0.6674], ["P", "2d", "1/3", "2/3", 0.3879], ["P", "2d", "1/3", "2/3", 0.8619]], "relaxed_in": "r²SCAN", "starting_structure": "a calculated one, made by putting other elements into a structure from the Materials Project or the Crystallography Open Database and relaxing it with the learned potential PET-OMat"}, "ground_state": {"method": "r²SCAN", "program": "dft", "energy_above_hull_meV_per_atom": 20, "magnetic_order": "none"}, "notes_on_the_results": {"notes": ["At Mg1, Mg2, Mg3, P1 and P2, a coarser mesh of k-points may change the gradient by up to a quarter, or by 0.04 × 10²¹ V/m² where it is small.", "At Mg2 the asymmetry comes out as 0.00, and 25Mg's coupling and highest NQR line as 0.059 and 0.018 MHz. Only Vzz is given as a value, and it shows only that the gradient is near zero, since in a metal so small a one may be mostly the k-mesh's noise.", "At P1 the asymmetry comes out as 0.00. Only Vzz is given as a value, and it shows only that the gradient is near zero, since in a metal so small a one may be mostly the k-mesh's noise."]}, "run_times": {"this_property": ["r²SCAN single point with electric field gradients, 2 runs (10 atoms): 7 s (900 k-points) and 12 s (2,178 k-points) on 16 vCPUs (AMD EPYC)."]}}